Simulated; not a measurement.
{"formula": "Ba2NiIr", "space_group": "R3m", "property": "Bader charges", "method": {"name": "r²SCAN+rVV10, with Bader's analysis of the density", "program": "our DFT code", "known_error": "In our tests on over 100 crystals, our DFT code's and VASP's mean charges of an element differed by 0.01 e in the median, and by about 0.3 e at most, in perchlorates, where our DFT code's match a calculation with all the electrons."}, "notes": ["A Bader charge is not an oxidation state: in a salt it's usually smaller, and in an alloy it also counts how the atoms share the space.", "Our own script averages the atoms' charges, and gives any maximum of the density on a bond between two like atoms of a non-metal or metalloid to those atoms.", "Electrons between the atoms, as in an electride, count as an atom's unless the density has a maximum there.", "The values leave out spin–orbit coupling.", "The remaining notes are on the crystal's structure and ground state.", "r²SCAN+rVV10 can give a metal moments that are too large, or that the real one lacks, and can choose the wrong order."], "caution": "The crystal's structure or ground state is in some doubt; see the notes after the results.", "structure": {"cell": {"a": 4.25, "c": 25.338}, "sites": [["Ba", "3a", 0, 0, 0], ["Ba", "3a", 0, 0, 0.1617], ["Ni", "3a", 0, 0, 0.4141], ["Ir", "3a", 0, 0, 0.7476]], "relaxed_in": "r²SCAN+rVV10", "starting_structure": "a calculated one from the Open Quantum Materials Database"}, "values": {"mean_charges_e": {"Ba": 0.86, "Ni": -0.38, "Ir": -1.31}, "mean_basin_volumes_Å3": {"Ba": 42.6, "Ni": 17.7, "Ir": 27.9}, "electrons_outside_the_atoms_per_formula_unit": 0.03}, "ground_state": {"method": "r²SCAN+rVV10", "program": "our DFT code", "energy_above_hull_meV_per_atom": 16, "magnetic_order": "ferromagnetic", "kind_of_order_is_decided_in_this_method": false}, "notes_on_the_results": {"notes": ["The density has maxima away from the nuclei, whose 0.03 electrons per formula unit belong to no atom.", "The remaining notes are on the crystal's structure and ground state.", "The magnetic order is undecided, since a rougher run with opposed spins, which are slight within the atomic spheres, ended near or below parallel spins and wasn't followed up.", "Spin–orbit coupling takes the ground state's density of states at the Fermi level from 0.36 to 0.45 per eV per atom."]}, "run_times": {"this_property": ["Our DFT code, r²SCAN+rVV10 single point with Bader charges (4 atoms, 2,048 k-points, spin-polarised): 59 s on 16 vCPUs (AMD EPYC)."]}}